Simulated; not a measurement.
{"formula": "Ca6Sb2AsP", "space_group": "P2_1/c", "property": "point defect", "of": {"defect": "Sb vacancy"}, "method": {"name": "r²SCAN+rVV10 supercell at one k-point, searched from several starting structures in PBEsol, corrected for its size, and set against HSE06's band edges", "program": "VASP 6.6.1, with our DFT code for the band edges and the permittivity, and pydefect 0.10.1 for the correction", "known_error": "Seven anion vacancies' levels were 0.6 eV from measured ones on average; formation energies were 0.5 eV off for Schottky and Frenkel pairs, nearly all in halides, and a like calculation of neutral oxygen vacancies was 0.8 eV off."}, "notes": ["Charges from +3 to −1 were calculated, in a supercell of 60 atoms whose images lie 10.8 Å apart. There, at one mean-value k-point, away from Γ, VASP relaxed ten defect structures with PBEsol, and then, with r²SCAN+rVV10, the best at each charge that the defect held. A relaxation stops, often at its first step in the second functional, once it is predicted to gain under 4 meV more in the first or 8 meV in the second, and that gain is counted. One that runs out of steps may have up to 50 meV left. The size correction (after Kumagai and Oba) uses a static permittivity of 16 to 28 by axis.", "The remaining notes are on the crystal's structure and ground state.", "The gap in r²SCAN+rVV10 is typically 20 to 30% too narrow, by our tests."], "caution": "Some of these results are doubtful; see the notes after them.", "values": {"host_band_gap_eV": 1.69, "stable_charges": [3, 2, 1, 0], "transition_levels": [{"charges": "+3/+2", "above_valence_band_eV": 0.35, "below_conduction_band_eV": 1.34}, {"charges": "+2/+1", "above_valence_band_eV": 0.84, "below_conduction_band_eV": 0.85}, {"charges": "+1/0", "above_valence_band_eV": 1.44, "below_conduction_band_eV": 0.25}], "formation_energy_with_fermi_level_at_valence_band_top_eV": {"+3": -0.15, "+2": 0.21, "+1": 1.05, "0": 2.49, "-1": 4.67}, "formation_energy_with_fermi_level_in_mid_gap_eV": 1.89, "growth_for_these_energies": {"favours_the_defect": "most", "chemical_potentials_from_elements_at_0_K_eV": {"Sb": -1.34}, "in_equilibrium_with": ["the phases into which the crystal would decompose, in its place", "solid Ca₃As₂ from our own calculations", "solid Ca₁₆Sb₁₁ from Alexandria", "solid Ca₅Sb₂As (structure by analogy)"]}, "unpaired_electrons": {"+3": 0, "+2": 1, "+1": 0, "0": 1}, "capture_of_a_carrier": {"charge_before": 2, "captures": "electron", "zero_phonon_line_eV": 0.85, "relaxation_energy_eV": 0.31, "mean_phonon_energy_meV": 20, "huang_rhys_factor": 15.8, "classical_barrier_to_nonradiative_capture_eV": 0.24, "emission_peak_if_radiative_eV": 0.54, "emission_width_at_300_K_eV": 0.31}}, "structure": {"cell": {"a": 7.446, "b": 7.862, "c": 12.933, "beta": 125.13}, "sites": [["Ca", "4e", 0.1357, 0.1926, 0.4413], ["Ca", "4e", 0.251, 0.6976, 0.4402], ["Ca", "4e", 0.3712, 0.0525, 0.2526], ["Sb", "4e", 0.2296, 0.0696, 0.7498], ["As", "2a", 0, 0, 0], ["P", "2d", 0.5, 0, 0.5]], "relaxed_in": "r²SCAN+rVV10", "starting_structure": "a calculated one from the Alexandria database"}, "ground_state": {"method": "r²SCAN+rVV10", "program": "our DFT code", "energy_above_hull_meV_per_atom": 13, "magnetic_order": "none"}, "notes_on_the_results": {"notes": ["Aligned by the mean electrostatic potential, HSE06's valence-band top lies 0.17 eV below r²SCAN+rVV10's, and its conduction-band bottom 0.10 eV above r²SCAN+rVV10's, whose gap is 1.43 eV with the supercell's settings. These values leave out spin–orbit coupling, which narrows the ground state's gap by 0.07 eV. Unless it is said below, a deep level stays put while those edges move, so its depth changes by that edge's shift.", "No negative state was found to be stable in the gap (though the crossing (0/−1) lies only 0.49 eV inside the conduction band).", "At a charge of +3, its 8 nearest Ca (at first 3.14 to 3.77 Å away) move by 0.3 to 0.7 Å outwards. At a charge of +2, with one unpaired electron and 58% of the atoms' spin on four Ca, three As and one P, its 8 nearest Ca (at first 3.14 to 3.77 Å away) move by up to 0.4 Å outwards. At a charge of +1, its 8 nearest Ca (at first 3.14 to 3.77 Å away) move by up to 0.3 Å outwards and 0.1 Å inwards. At a charge of 0, with one unpaired electron and 35% of the atoms' spin on two Ca, its 8 nearest Ca (at first 3.14 to 3.77 Å away) move by up to 0.3 Å outwards and 0.2 Å inwards.", "These energies put the crystal 13 meV per atom above its competing phases of other formulas, which is within the functional's error, so it is taken as level with them, which narrows the chemical potentials' range or fixes them.", "At a charge of +2 the defect can capture an electron from the conduction-band bottom, which frees 0.85 eV. The atoms then move, by 3.6 amu^½ Å in mass-weighted distance, and give 0.31 eV to phonons, so the emission peaks at 0.54 eV. Of that relaxation, 0.13 eV is the correction for the cell's size, mostly for the ions' polarisation beyond it. The motion and its forces are only those within the cell. By the forces that set off that motion, the phonons' mean energy is 20 meV, and so the Huang–Rhys factor is 16. That makes the band 0.18 eV wide at half its height in the cold, and 0.31 eV at 300 K. The two states' parabolas cross 0.24 eV up, which is the classical barrier to capture without light. Any error in HSE06's gap passes into these energies. Stiff modes rule the phonons' mean energy, so the Huang–Rhys factor is a lower bound. In our tests in GaN, this method's emission peaks were 0.15 to 0.9 eV too low.", "With the Fermi level less than 0.05 eV above the valence-band top its energy is below zero, so it would form until it had pushed the Fermi level back.", "At a charge of −1, where it isn't stable, the last carriers may be the band's own, which only so small a cell holds near the defect."]}, "run_times": {"this_property": ["Our DFT code, r²SCAN single point (20 atoms, 18 k-points): 20 s on 4 vCPUs (AMD EPYC).", "Our DFT code, r²SCAN single point (20 atoms, 72 k-points): 15 s on 16 vCPUs (AMD EPYC).", "Our DFT code, r²SCAN single point with band energies (20 atoms, 18 k-points, bands at 53 k-points): 15 s on 16 vCPUs (AMD EPYC).", "Our DFT code, r²SCAN single point with band energies (20 atoms, 18 k-points, bands at 5 k-points): 20 s on 4 vCPUs (AMD EPYC).", "Our DFT code, HSE06 single point (20 atoms, 24 k-points): 3.8 min on 32 vCPUs (AMD EPYC).", "Our DFT code, r²SCAN single point with band energies (20 atoms, 36 k-points, bands at 4 k-points): 11 s on 16 vCPUs (AMD EPYC).", "Our DFT code, r²SCAN DFPT Γ-point phonons, permittivity and Born charges with their ground state (20 atoms, 36 k-points, further k-points of its own for the field's response): 3.1 min on 16 vCPUs (Intel Xeon).", "pydefect, finite-size charge corrections, 14 runs: 2 to 4 s each on 4 vCPUs (AMD EPYC), summing to 42 s.", "Its runs, timed or not, include those on the perfect crystal, and any on an element, but not those behind its hull of competing phases."]}}